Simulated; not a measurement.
{"formula": "BaPt2SnBi", "space_group": "P2_1/m", "property": "Mössbauer parameters", "of": {"nucleus": "119Sn"}, "method": {"name": "r²SCAN+rVV10", "program": "dft", "known_error": "In our tests its isomer shifts missed 27 measured ones by 0.12 mm/s on average, and its splittings were typically a quarter off, and too large for tin(II)."}, "notes": ["The parameters are for atoms at rest. Velocities are for the γ ray of 23.87 keV. The splitting has the sign of eQVzz, for the excited level's tabulated quadrupole moment Q of −132 mb (Stone, IAEA, INDC(NDS)-0833, 2021).", "The isomer shift is against CaSnO₃ or SnO₂, from the density at the nucleus by a straight line that is fitted to the measured shifts of 27 sites. How well it ranks similar crystals hasn't been tested.", "Spin–orbit coupling is left out, which can move the gradients at and beside Pt, Sn and Bi. In our tests it moved some heavy elements' by next to nothing, and Bi's in Bi₂Se₃ by over half."], "values": {"sites": {"Sn": {"isomer_shift_mm_per_s": 1.72, "quadrupole_splitting_mm_per_s": 0.68, "Vzz_1e21_V_per_m2": -7.73, "asymmetry": 0.58, "Vzz_axis": "at 23° to its shortest bond (to Pt)"}}}, "structure": {"cell": {"a": 4.972, "b": 4.817, "c": 10.408, "beta": 92.81}, "sites": [["Ba", "2e", 0.2381, 0.25, 0.2439], ["Pt", "2e", 0.2666, 0.25, 0.6379], ["Pt", "2e", 0.8193, 0.25, 0.0033], ["Sn", "2e", 0.3054, 0.25, 0.8952], ["Bi", "2e", 0.7535, 0.25, 0.5015]], "relaxed_in": "r²SCAN+rVV10", "starting_structure": "a calculated one from the Open Quantum Materials Database"}, "ground_state": {"method": "r²SCAN+rVV10", "program": "dft", "energy_above_hull_meV_per_atom": 0, "magnetic_order": "none"}, "notes_on_the_results": {"notes": ["By Löwdin's projections, Sn's valence shell holds 1.40 s and 2.70 p electrons, of which the p orbital along the axis of Vzz holds 0.97 electrons, and the two across it 0.87 each on average. These counts move charge from anions to cations, so they compare only between sites with like neighbours, and to about 0.03 electron. In our tests an imbalance of under 0.2 electron followed the gradient poorly. In a few test crystals an s electron was worth about +3.6 mm/s of shift, and a p electron −0.4."]}, "run_times": {"this_property": ["r²SCAN+rVV10 single point with electric field gradients, 2 runs (10 atoms): 27 s (756 k-points) and 53 s (1,690 k-points) on 16 vCPUs (AMD EPYC).", "r²SCAN+rVV10 single point (10 atoms, 360 k-points): 23 s on 16 vCPUs (AMD EPYC).", "Together these used 27 vCPU-minutes."]}}